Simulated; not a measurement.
{"formula": "SrTiSiO5", "space_group": "C2/c", "property": "point defect", "of": {"defect": "La on Sr's site"}, "method": {"name": "r²SCAN supercell at one k-point, searched from several starting structures in PBEsol, corrected for its size, and set against HSE06's band edges", "program": "VASP 6.6.1, with our DFT code for the band edges and the permittivity, and pydefect 0.10.1 for the correction"}, "notes": ["Only the nearest neighbours are listed, so longer bonds may be left out. In such a compound of Ti, HSE06's gap may be too wide as well as too narrow, and the levels' depths err with it. The edges' error also passes into the formation energies of charged states, and of those with a shallow or localised carrier.", "The remaining notes are on the crystal's structure and ground state.", "In a wide-gap oxide of Ti, V, Nb, Ta, Mo or W, the gap in r²SCAN is typically 0 to 15% below the measured edge of absorption, by our tests."], "caution": "Some of these results are doubtful; see the notes after them.", "values": {"host_band_gap_eV": 4.52, "stable_charges": [1], "further_charges_may_be_stable": true, "transition_levels": [], "formation_energy_with_fermi_level_at_valence_band_top_eV": {"+1": -4.07}, "formation_energy_with_fermi_level_in_mid_gap_eV": -1.81, "growth_for_these_energies": {"favours_the_defect": "most", "chemical_potentials_from_elements_at_0_K_eV": {"La": -3.59, "Sr": -2.88}, "in_equilibrium_with": ["solid SrSiO₃ from the Materials Project", "solid Sr₄Ti₅Si₄O₂₂ from the Materials Project", "solid La₄Ti₉Si₄O₃₀ from the Materials Project"]}}, "structure": {"cell": {"a": 6.701, "b": 8.917, "c": 7.115, "beta": 113.64}, "sites": [["Sr", "4e", 0, 0.3314, 0.25], ["Ti", "4a", 0, 0, 0], ["Si", "4e", 0, 0.6858, 0.25], ["O", "4e", 0, 0.0611, 0.25], ["O", "8f", 0.0929, 0.2091, 0.6133], ["O", "8f", 0.1892, 0.4262, 0.9047]], "relaxed_in": "r²SCAN", "starting_structure": "a calculated one from the Alexandria database"}, "ground_state": {"method": "r²SCAN", "program": "our DFT code", "energy_above_hull_meV_per_atom": 4, "magnetic_order": "none"}, "notes_on_the_results": {"notes": ["Charges from +1 to −1 were calculated, in a supercell of 80 atoms whose images lie 10.0 Å apart. There, at one mean-value k-point, away from Γ, VASP relaxed ten defect structures with PBEsol, and then, with r²SCAN, the best at each charge that the defect held. A relaxation stops, often at its first step in the second functional, once it is predicted to gain under 4 meV more in the first or 8 meV in the second, and that gain is counted. One that runs out of steps may have up to 50 meV left. The size correction (after Kumagai and Oba) uses a static permittivity of 15 to over 200 by axis.", "Aligned by the mean electrostatic potential, HSE06's valence-band top lies 0.75 eV below r²SCAN's, and its conduction-band bottom 0.45 eV above r²SCAN's, whose gap is 3.31 eV with the supercell's settings. Unless it is said below, a deep level stays put while those edges move, so its depth changes by that edge's shift.", "It isn't known whether the defect can turn negative.", "At a charge of +1, it has 7 O at 2.34 to 2.59 Å, where Sr had 7 O at 2.41 to 2.64 Å. At a charge of 0 the defect has the localised electron. 88% of its orbital is on one Ti. The Ti's 6 bonds to O, of 1.84 to 2.07 Å, lengthen by between 0.03 and 0.11 Å.", "These energies put the crystal 4 meV per atom above its competing phases of other formulas, which is within the functional's error, so it is taken as level with them, which narrows the chemical potentials' range or fixes them.", "The following capture's numbers are only for information, and aren't settled, since the energy of one of its two charges isn't. At a charge of 0 the defect can capture a hole from the valence-band top, which frees 3.76 eV. The atoms then move, by 2.4 amu^½ Å in mass-weighted distance, and give 0.92 eV to phonons, so the emission peaks at 2.84 eV. Of that relaxation, 0.39 eV is the correction for the cell's size, mostly for the ions' polarisation beyond it. The motion and its forces are only those within the cell. By the forces that set off that motion, the phonons' mean energy is 90 meV, and so the Huang–Rhys factor is 10. That makes the band 0.68 eV wide at half its height in the cold, and 0.70 eV at 300 K. The two states' parabolas cross 2.2 eV up, which is the classical barrier to capture without light. Any error in HSE06's gap passes into these energies.", "Where La has a partly filled d or f shell, its levels are less sure, since r²SCAN misplaces such a shell. At a charge of −1 the extra electrons spread widely from each of the search's usual starting structures that settled in PBEsol, whose conduction band lies too low. A DX centre isn't ruled out.", "An electron traps itself beside it by 0.76 eV, and in the perfect crystal by 0.64 eV, so the defect hardly binds it, and the energy and levels at a charge of 0 aren't counted.", "These numbers aren't settled, and are only for information. With the Fermi level at the valence-band top, the formation energy came out at −0.31 eV at a charge of 0. A localised carrier's energy is from an orbital of the distorted cell without it, and moves with its band edge from r²SCAN to HSE06. Counted from the valence-band top, the runs put the level (+1/0) at 3.76 eV.", "O₂ is taken as no richer than at 1000 K and 1 bar, and all else is at 0 K. With the Fermi level less than 4.07 eV above the valence-band top its energy is below zero, so it would form until it had pushed the Fermi level back."], "on_the_method": {"known_error": "Twenty donors' levels were 0.15 eV from measured ones on average, but the seven deeper than 0.1 eV were 0.4 off and the worst 1.4; formation energies were 0.5 eV off for Schottky and Frenkel pairs, nearly all in halides, and a like calculation of neutral oxygen vacancies was 0.8 eV off."}}, "run_times": {"this_property": ["Our DFT code, r²SCAN single point (16 atoms, 48 k-points): 9 s on 4 vCPUs (AMD EPYC).", "Our DFT code, HSE06 single point with band energies (16 atoms, 30 k-points, bands at 5 k-points): 71 s on 16 vCPUs (AMD EPYC).", "Our DFT code, r²SCAN single point with band energies (16 atoms, 120 k-points, bands at 4 k-points): 14 s on 4 vCPUs (AMD EPYC).", "Our DFT code, r²SCAN DFPT Γ-point phonons, permittivity and Born charges with their ground state (16 atoms, 48 k-points, further k-points of its own for the field's response): 31 s on 16 vCPUs (AMD EPYC).", "Our DFT code, r²SCAN DFPT Γ-point phonons with their ground state (16 atoms, 192 k-points): 63 s on 16 vCPUs (AMD EPYC).", "pydefect, finite-size charge corrections, 14 runs: 2 to 5 s each on 4 vCPUs (Intel Xeon), summing to 41 s.", "Its runs, timed or not, include those on the perfect crystal, and any on an element, but not those behind its hull of competing phases."]}}